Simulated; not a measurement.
{"formula": "Ga2O3", "space_group": "C2/m", "property": "point defect", "of": {"defect": "C on O's site", "site": ["O", "4i", 0.4963, 0, 0.7562]}, "method": {"name": "HSE06 supercell at one k-point, with the atoms relaxed from where r²SCAN left them after a search in PBEsol, and corrected for its size, with r²SCAN's changes of energy in a larger supercell of 160 atoms", "program": "VASP 6.6.1, with our DFT code for the band gap and the permittivities, and pydefect 0.10.1 for the correction", "known_error": "Only two deep acceptors' levels were checked, which were 0.06 and 0.13 eV deeper than measured; those tests had no larger supercell and no relaxation in the hybrid."}, "notes": ["The remaining notes are on the crystal's structure and ground state.", "The gap in r²SCAN is typically 20 to 30% too narrow, by our tests."], "caution": "Some of these results are doubtful; see the notes after them.", "values": {"host_band_gap_eV": 4.21, "stable_charges": [4, 3, 2, 0, -1], "further_charges_may_be_stable": true, "transition_levels": [{"charges": "+4/+3", "above_valence_band_eV": 1.7, "below_conduction_band_eV": 2.5}, {"charges": "+3/+2", "above_valence_band_eV": 1.74, "below_conduction_band_eV": 2.47}, {"charges": "+2/0", "above_valence_band_eV": 1.96, "below_conduction_band_eV": 2.25}, {"charges": "0/-1", "above_valence_band_eV": 3.72, "below_conduction_band_eV": 0.49}]}, "structure": {"cell": {"a": 12.255, "b": 3.039, "c": 5.808, "beta": 103.81}, "sites": [["Ga", "4i", 0.0905, 0, 0.2948], ["Ga", "4i", 0.3413, 0, 0.1855], ["O", "4i", 0.1642, 0, 0.6092], ["O", "4i", 0.1733, 0, 0.0635], ["O", "4i", 0.4963, 0, 0.7562]], "relaxed_in": "r²SCAN", "starting_structure": "a measured one from the Crystallography Open Database"}, "ground_state": {"method": "r²SCAN", "program": "our DFT code", "energy_above_hull_meV_per_atom": 0, "magnetic_order": "none"}, "notes_on_the_results": {"notes": ["Charges from +4 to −2 were calculated, in a supercell of 80 atoms whose images lie 9.5 Å apart. There, at one mean-value k-point, away from Γ, VASP relaxed 131 defect structures with PBEsol, and then, with r²SCAN, the best at each charge that the defect held. A relaxation stops, often at its first step in the second functional, once it is predicted to gain under 4 meV more in the first or 8 meV in the second, and that gain is counted. One that runs out of steps may have up to 50 meV left. The size correction (after Kumagai and Oba) uses a static permittivity of 10.0 to 12.4 by axis. Each of three sites of O had its own search through the charges. The numbers here are for the site O3, on which the defect costs least in r²SCAN, to within 0.05 eV, at a charge of 0.", "VASP then relaxed the perfect cell and seven of the defect's structures in HSE06, on the same lattice. The perfect cell's atoms moved by up to 0.01 Å, which gained 0.03 eV, and the defect's structures were given the same moves beforehand. The valence-band top is the perfect cell's highest level, moved by r²SCAN's step from its k-point to the true top. The gap of 4.21 eV is HSE06's by our DFT code on r²SCAN's structure, plus the 0.03 eV by which relaxing widened it at the cell's k-point.", "With r²SCAN, VASP also relaxed the states that are stable or nearly so in a larger supercell, of 160 atoms whose images lie 12.2 Å apart, and corrected them likewise. That changed their energies by 0.00 eV at +4, +0.24 eV at +3, +0.15 eV at +2, −0.02 eV at +1, −0.01 eV at 0 and −0.01 eV at −1. HSE06 wasn't run in that cell, and its energies at those charges are given the same changes. A still larger cell might move a level by up to as much again, either way.", "As the Fermi level rises through the gap, the defect's charge goes from +4 to +3, then +2, then 0, then −1. (+4/+3) lies 1.70 eV above the valence-band top and 2.50 eV below the conduction-band bottom. (+3/+2) lies 1.74 eV above the valence-band top and 2.47 eV below the conduction-band bottom. (+2/0) lies 1.96 eV above the valence-band top and 2.25 eV below the conduction-band bottom. It takes more than one electron at once, but there the charge +1 lies 0.04 eV higher, so near that a negative U isn't shown. (0/−1) lies 3.72 eV above the valence-band top and 0.49 eV below the conduction-band bottom.", "Counting from the valence-band top, the study from r²SCAN's energies, in HSE06's gap of 4.18 eV on r²SCAN's structure, has (+4/+3) at 1.48 eV; (+3/+2) at 1.74 eV; (+2/+1) at 1.82 eV; (+1/0) at 1.94 eV; (0/−1) at 3.43 eV.", "At a charge of −1, with one unpaired electron and 76% of the atoms' spin on one C, it has 3 Ga at 1.87 to 1.90 Å, where O had 3 Ga at 1.83 to 1.94 Å. At a charge of 0, it has 1 O at 1.57 Å and 3 Ga at 1.94 to 1.97 Å, where O had 3 Ga at 1.83 to 1.94 Å, and lies 0.6 Å off the site. At a charge of +2, it has 1 O at 1.25 Å and 2 Ga at 1.95 to 2.00 Å, where O had 3 Ga at 1.83 to 1.94 Å (of which 1 Ga is now 3.06 Å away), and lies 1.0 Å off the site, and one Ga atom has moved 1.2 Å off its site. At a charge of +3, with one unpaired electron and 75% of the atoms' spin on one C, one O and two Ga, it has 1 O at 1.19 Å, where O had 3 Ga at 1.83 to 1.94 Å (of which 3 Ga are now 2.10 to 3.19 Å away), and lies 1.2 Å off the site, and one Ga atom has moved 1.4 Å off its site. At a charge of +4, it has 2 O at 1.24 to 1.37 Å, where O had 3 Ga at 1.83 to 1.94 Å (of which 3 Ga are now 2.12 to 3.91 Å away), and lies 1.8 Å off the site, and one Ga atom has moved 1.3 Å away from the defect's site.", "The defect's own relaxation in HSE06 gained 0.06 eV at +4, 0.07 eV at +3, 0.05 eV at +2, 0.02 eV at +1, 0.02 eV at 0, 0.02 eV at −1 and 0.13 eV at −2.", "The following capture's numbers are only for information, and aren't settled, since one of its two states isn't counted as stable. At a charge of +2 the defect can capture an electron from the conduction-band bottom, which frees 2.20 eV. The atoms then rearrange, by 13.0 amu^½ Å in mass-weighted distance, and give 2.31 eV to phonons, which is more than that, so it gives off no light. Of that relaxation, 0.26 eV is the correction for the cell's size, mostly for the ions' polarisation beyond it. The motion and its forces are only those within the cell. An atom moves by 1.5 Å or more, so that distance is too long if a like site lies nearer. By the forces that set off that motion, the phonons' mean energy is 45 meV, and so the Huang–Rhys factor is 51. The two states' parabolas cross 0.00 eV up, which is the classical barrier to capture without light. Any error in HSE06's gap passes into these energies. This capture is at the level (+2/+1), 2.01 eV above the valence-band top and 2.20 eV below the conduction-band bottom. That isn't among the levels above, since the state at a charge of +1 misses being stable by 0.04 eV where it comes nearest. In that state, with one unpaired electron and 49% of the atoms' spin on one C, it has 1 O at 1.45 Å and 2 Ga at 1.97 Å, where O had 3 Ga at 1.83 to 1.94 Å (of which 1 Ga is now 2.26 Å away), and lies 0.7 Å off the site.", "The levels on the other sites are only for information, and are from r²SCAN's energies in the first supercell, counted from HSE06's valence-band top. On O1 it costs 0.17 eV less in mid-gap, and has (+4/+2) at 1.76 eV; (+2/+1) at 2.65 eV; (+1/−1) at 2.75 eV; (−1/−2) at 4.15 eV. On O2 it costs 0.35 eV more in mid-gap, and has (+4/+2) at 2.18 eV; (+2/0) at 2.52 eV; (0/−1) at 2.85 eV; (−1/−2) at 3.38 eV.", "No charge more positive than +4 was calculated, though it may reach one, so a level may be missing. Only the nearest neighbours are listed, so longer bonds may be left out. An element's sites are numbered in the order in which the structure lists them.", "The charge +3 is stable by only 0.02 eV, which is within this method's error, so it may not be stable at all. HSE06 often makes so wide a gap too narrow, by a few tenths of an eV or, in the widest, by over 2 eV, so levels may lie further from one edge or both than is given, and one just inside the true gap may be missed."]}, "run_times": {"this_property": ["Our DFT code, r²SCAN single point (10 atoms, 96 k-points): 14 s on 4 vCPUs (Intel Xeon).", "Our DFT code, HSE06 single point with band energies (10 atoms, 72 k-points, bands at 5 k-points): 32 s on 16 vCPUs (Intel Xeon).", "Our DFT code, r²SCAN single point with band energies (10 atoms, 200 k-points, bands at 4 k-points): 5 s on 4 vCPUs (Intel Xeon).", "Our DFT code, r²SCAN DFPT Γ-point phonons, permittivity and Born charges with their ground state (10 atoms, 96 k-points, further k-points of its own for the field's response): 20 s on 16 vCPUs (Intel Xeon).", "pydefect, finite-size charge corrections, 132 runs: 2 to 4 s each on 4 vCPUs, summing to 5.3 min.", "Its runs, timed or not, include those on the perfect crystal, and the semilocal search for the defect's structures."]}}